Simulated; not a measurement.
{"material": "amorphous SiO₂/largely crystalline HfO₂ with an oxide layer of 75% Pb and 25% Sm", "family": "dipole layers between amorphous silica and largely crystalline hafnia", "design": {"dopant": "Pb", "codopant": "Sm", "share": 25}, "added_cations_1e14_per_cm2": {"Pb": 5.44, "Sm": 1.81}, "method": "Learned potentials made this structure. NEP89 quenched the two films, and PET-MAD relaxed them, and then, with every mass set to 25 u, melted the middle of the stack at 5000 K, held it at 3200 K for 4.5 ps, cooled it to 1400 K in 9 ps and then to 100 K, and relaxed it. r²SCAN in our DFT code at 500 eV (PAW, Γ point, dipole correction) then relaxed it for up to 12 steps, towards 0.12 eV/Å. Atoms tagged 0 stayed where the potentials put them, and those tagged 2 moved as one body. The undoped stacks' and crystalline oxides' values were calculated beforehand in our DFT code, with the same PAW files. A threshold shift is the vacuum step of a blank, which is the same stack with a layer of HfO₂, less this stack's. The learned potential is poor for open 4f shells, so it melted Y in place of Sm, and only the DFT relaxation tells the two apart. There Sm is trivalent, with its 4f electrons held in the core, so their levels are left out of the gap.", "check_against_measurements": "This method missed its check: for six elements, differences between mean shifts were 0.32 V off, where 0.25 was allowed and predicting no change gives 0.44. That supports a large change's direction, and not its size. The other quantities are unchecked. No measured shift was compared for Pb. No measured shift was compared for Sm.", "limits": "There is no silicon channel, gate metal or fixed charge, and the layer was put at the interface by hand. The potentials have no explicit long-range electrostatics. PET-MAD's energies favour large dipoles more than r²SCAN's do, so it probably exaggerates differences between layers. The slab's free faces can set its gap. The melt's height is fixed by an assumed volume for each oxide, which the added thickness mostly repeats.", "note": "This is one small glass. Its step scatters from glass to glass by 0.6 to 1.2 V, depending on the layer, so only the mean of many is a prediction. A state's shares are as our DFT code divides it among the atoms, and another division would give other shares.", "caution": "Some of these results are doubtful; see the notes after them.", "zero_of_the_shifts": "The blank only adds HfO₂ to HfO₂, which should shift nothing, yet its vacuum step lies 0.26 ± 0.05 V from that of the stack with no layer, for an unknown cause. So the zero of these shifts is unsure by about that much, and those from the blank were mostly more negative than the measured ones.", "threshold_shift_of_all_cells_V": {"mean": -0.701, "standard_error": 0.072, "cells": 126, "mean_from_the_stack_with_no_layer": -0.436}, "r2SCAN": {"vacuum_step_hafnia_less_silica_eV": -0.103, "slab_gap_eV": 3.03, "highest_filled_state_shares": {"O": 0.73, "Si": 0.01, "Hf": 0.02, "Pb": 0.22, "Sm": 0.01}, "lowest_empty_state_shares": {"O": 0.48, "Si": 0.22, "Hf": 0.01, "Pb": 0.29, "Sm": 0.01}, "threshold_shift_V": -1.537, "largest_force_left_eV_per_angstrom": 1.16, "dopants": {"Pb": {"effective_coordination_number": 3.41, "oxygen_bond_angstrom": 2.326, "share_of_its_oxygens_on_Si": 0.44, "share_of_its_oxygens_on_Hf": 0.5}, "Sm": {"effective_coordination_number": 5.36, "oxygen_bond_angstrom": 2.331, "share_of_its_oxygens_on_Si": 0.4, "share_of_its_oxygens_on_Hf": 0.5}}, "Si_O_Si_bridges": 44, "oxygens_on_one_Si": 8, "O_O_bonds": 0}, "HSE06_on_that_structure": {"vacuum_step_hafnia_less_silica_eV": -0.125, "slab_gap_eV": 3.754}, "structure_from_the_learned_potentials": {"cell_angstrom": [10.5, 10.5, 30.0], "elements": "O O Si O Si O Si O O O O Si O Si O O Si O O O O O O Si O O O O Si O O O Si Si Si O O Si O O Si O Si O O Si Si O O Si O Si Si O Si Si O O O O O O O O O O O Si O O Si Si O O Hf Hf O O O Hf Hf O O O O Hf Hf O Hf O Hf Hf O O O O O O O Hf Hf O O O O O O O O O Hf Hf O O O Hf Hf O O Hf O Hf O O O O Hf O Hf Hf O Hf Hf O O O O O Hf O Hf O O O O Pb O O Pb O Pb Sm Pb Pb Sm O O Pb O O O", "tags": "00001100111011010101000000110000100001011011001110101111010001100100101011122122111212212221211121221111211112211212122221222111222112221212122111111111111111111", "positions_angstrom": [[2.664, 7.051, 7.685], [5.564, 3.476, 8.157], [6.219, 0.589, 7.187], [2.446, 10.055, 9.097], [5.333, 0.351, 14.568], [7.852, 2.124, 10.921], [6.163, 3.412, 6.656], [1.375, 8.033, 5.653], [6.079, 0.271, 10.602], [6.81, 6.589, 10.269], [10.236, 7.818, 12.07], [8.824, 4.387, 7.474], [5.117, 5.859, 12.219], [8.344, 2.851, 12.351], [7.292, 1.156, 8.299], [0.853, 5.462, 11.326], [5.41, 6.345, 6.163], [4.163, 7.03, 10.038], [6.736, 7.254, 5.854], [0.036, 9.878, 10.438], [0.376, 8.959, 7.904], [8.032, 5.595, 8.154], [9.531, 3.603, 8.715], [0.558, 3.048, 8.737], [3.46, 4.846, 8.735], [6.916, 9.828, 6.452], [6.194, 10.305, 13.264], [7.255, 3.881, 12.857], [0.179, 8.973, 6.306], [4.008, 6.889, 5.469], [3.392, 2.081, 8.757], [5.607, 4.732, 5.839], [0.814, 3.85, 11.641], [7.649, 8.38, 6.644], [3.836, 6.4, 8.612], [9.908, 4.815, 6.334], [5.872, 1.86, 6.19], [9.697, 9.321, 11.752], [5.21, 6.528, 7.761], [1.366, 7.729, 10.028], [9.689, 0.717, 14.274], [7.77, 8.082, 8.255], [5.431, 6.915, 11.086], [9.441, 6.746, 9.9], [9.162, 8.438, 6.007], [3.307, 0.58, 8.134], [7.987, 6.792, 9.205], [10.09, 10.194, 13.052], [9.79, 3.496, 12.048], [0.934, 4.253, 6.228], [1.908, 3.308, 12.666], [4.21, 3.451, 9.021], [6.656, 1.636, 9.923], [3.75, 0.056, 14.523], [1.074, 9.182, 9.342], [6.504, 9.73, 11.785], [0.987, 2.714, 5.607], [5.292, 2.765, 10.291], [1.383, 4.032, 7.758], [1.86, 5.415, 5.595], [4.829, 0.07, 7.883], [1.126, 3.05, 10.226], [8.611, 1.803, 13.636], [2.594, 0.757, 6.68], [7.766, 3.491, 6.675], [0.636, 1.369, 14.599], [0.278, 0.039, 5.799], [2.464, 6.873, 6.065], [5.612, 8.411, 11.674], [0.528, 1.597, 7.988], [0.243, 6.866, 10.846], [1.073, 1.298, 6.458], [4.835, 5.259, 18.869], [4.781, 8.962, 18.838], [8.645, 5.303, 20.379], [2.448, 8.773, 24.111], [0.978, 8.776, 22.717], [2.161, 8.524, 18.773], [8.949, 8.784, 22.51], [2.45, 1.771, 24.11], [8.753, 8.821, 20.363], [10.099, 10.487, 20.836], [7.341, 5.384, 18.783], [1.302, 0.024, 24.531], [10.149, 1.681, 18.901], [2.449, 5.269, 24.108], [10.366, 3.522, 22.995], [2.158, 1.925, 18.812], [7.703, 5.275, 24.095], [3.747, 7.022, 24.48], [5.112, 7.024, 23.005], [3.494, 1.843, 20.387], [3.746, 0.022, 24.486], [7.402, 1.508, 18.478], [10.135, 8.743, 18.85], [1.7, 0.006, 17.096], [8.949, 1.774, 22.513], [8.873, 0.093, 15.535], [0.981, 5.272, 22.712], [5.11, 0.023, 23.007], [3.477, 5.259, 20.411], [7.557, 0.043, 20.647], [4.85, 0.043, 20.89], [2.348, 3.55, 20.676], [3.695, 8.777, 22.524], [4.913, 1.776, 18.888], [10.074, 7.024, 20.88], [4.869, 3.533, 20.816], [0.679, 3.557, 17.119], [6.224, 8.775, 22.711], [5.113, 3.523, 23.004], [0.902, 3.537, 19.137], [10.068, 3.557, 20.787], [6.227, 1.772, 22.718], [9.996, 5.417, 18.829], [10.368, 7.024, 22.993], [3.466, 8.764, 20.418], [9.0, 7.027, 24.463], [6.556, 0.022, 24.529], [7.702, 8.775, 24.096], [8.952, 5.276, 22.51], [6.079, 7.016, 19.042], [1.302, 3.524, 24.531], [8.998, 0.026, 24.473], [3.698, 1.77, 22.524], [2.352, 0.013, 20.456], [0.949, 0.031, 18.983], [2.312, 7.036, 20.809], [7.704, 1.772, 24.1], [10.364, 0.026, 22.998], [3.747, 3.519, 24.48], [6.094, 0.064, 19.263], [8.77, 1.723, 20.331], [6.227, 5.275, 22.71], [6.557, 3.527, 24.526], [1.305, 7.021, 24.526], [4.845, 7.071, 20.768], [8.997, 3.525, 24.466], [0.911, 7.012, 19.359], [3.698, 5.27, 22.524], [6.119, 3.591, 18.946], [0.98, 1.775, 22.715], [6.558, 7.026, 24.524], [7.578, 7.116, 20.53], [8.284, 6.71, 15.818], [6.243, 5.659, 15.564], [8.092, 9.393, 11.57], [7.374, 8.908, 18.661], [2.126, 1.03, 12.888], [5.942, 7.297, 17.016], [2.182, 2.12, 16.298], [7.282, 1.743, 16.17], [9.201, 4.762, 16.757], [3.322, 9.012, 16.707], [7.7, 8.672, 16.484], [7.586, 3.444, 20.358], [5.692, 1.917, 14.745], [5.077, 3.701, 12.645], [6.074, 10.204, 15.943], [6.61, 3.682, 16.934], [2.027, 5.352, 18.92]]}, "structure_after_r2SCAN": {"cell_angstrom": [10.5, 10.5, 30.0], "elements": "O O Si O Si O Si O O O O Si O Si O O Si O O O O O O Si O O O O Si O O O Si Si Si O O Si O O Si O Si O O Si Si O O Si O Si Si O Si Si O O O O O O O O O O O Si O O Si Si O O Hf Hf O O O Hf Hf O O O O Hf Hf O Hf O Hf Hf O O O O O O O Hf Hf O O O O O O O O O Hf Hf O O O Hf Hf O O Hf O Hf O O O O Hf O Hf Hf O Hf Hf O O O O O Hf O Hf O O O O Pb O O Pb O Pb Sm Pb Pb Sm O O Pb O O O", "tags": "00001100111011010101000000110000100001011011001110101111010001100100101011122122111212212221211121221111211112211212122221222111222112221212122111111111111111111", "positions_angstrom": [[2.664, 7.051, 7.685], [5.564, 3.476, 8.157], [6.219, 0.589, 7.187], [2.446, 10.055, 9.097], [5.393, 0.594, 14.324], [7.884, 2.525, 10.664], [6.163, 3.412, 6.656], [1.375, 8.033, 5.653], [6.238, 0.529, 10.733], [6.792, 6.588, 10.263], [10.317, 7.885, 12.051], [8.824, 4.387, 7.474], [5.159, 6.251, 12.366], [8.359, 3.144, 12.128], [7.292, 1.156, 8.299], [1.019, 5.575, 11.187], [5.41, 6.345, 6.163], [4.145, 7.021, 10.038], [6.736, 7.254, 5.854], [0.04, 9.941, 10.39], [0.376, 8.959, 7.904], [8.032, 5.595, 8.154], [9.531, 3.603, 8.715], [0.558, 3.048, 8.737], [3.46, 4.846, 8.735], [6.916, 9.828, 6.452], [6.338, 10.186, 13.312], [7.246, 4.072, 12.787], [0.179, 8.973, 6.306], [4.008, 6.889, 5.469], [3.392, 2.081, 8.757], [5.607, 4.732, 5.839], [0.869, 3.996, 11.565], [7.649, 8.38, 6.644], [3.836, 6.4, 8.612], [9.908, 4.815, 6.334], [5.872, 1.86, 6.19], [9.751, 9.376, 11.73], [5.21, 6.528, 7.761], [1.381, 7.783, 9.981], [9.787, 1.026, 13.96], [7.77, 8.082, 8.255], [5.436, 7.084, 11.053], [9.43, 6.769, 9.92], [9.162, 8.438, 6.007], [3.307, 0.58, 8.134], [7.98, 6.794, 9.211], [10.143, 10.301, 12.978], [9.79, 3.878, 11.956], [0.934, 4.253, 6.228], [2.025, 3.501, 12.534], [4.21, 3.451, 9.021], [6.682, 1.812, 9.874], [3.821, 0.254, 14.222], [1.069, 9.224, 9.325], [6.606, 9.829, 11.754], [0.987, 2.714, 5.607], [5.242, 2.834, 10.283], [1.383, 4.032, 7.758], [1.86, 5.415, 5.595], [4.829, 0.07, 7.883], [1.108, 3.039, 10.229], [8.656, 1.953, 13.216], [2.594, 0.757, 6.68], [7.766, 3.491, 6.675], [0.692, 1.759, 14.052], [0.278, 0.039, 5.799], [2.464, 6.873, 6.065], [5.61, 8.658, 11.367], [0.528, 1.597, 7.988], [0.272, 6.936, 10.808], [1.073, 1.298, 6.458], [4.512, 5.946, 18.041], [4.318, 9.623, 17.936], [8.341, 5.934, 19.553], [2.161, 9.462, 23.272], [0.69, 9.465, 21.878], [1.643, 9.293, 18.095], [8.661, 9.473, 21.671], [2.162, 2.46, 23.271], [8.383, 9.489, 19.576], [9.804, 11.131, 19.936], [7.023, 6.013, 17.967], [1.015, 0.713, 23.693], [9.827, 2.438, 18.03], [2.162, 5.958, 23.269], [10.078, 4.211, 22.156], [1.836, 2.604, 18.013], [7.415, 5.964, 23.256], [3.46, 7.711, 23.642], [4.824, 7.713, 22.166], [3.22, 2.524, 19.566], [3.458, 0.711, 23.647], [7.088, 2.315, 17.777], [9.582, 9.284, 17.883], [1.642, 0.674, 16.352], [8.661, 2.463, 21.674], [9.01, 0.66, 15.301], [0.693, 5.961, 21.873], [4.822, 0.712, 22.169], [3.175, 5.972, 19.578], [7.243, 0.755, 19.776], [4.561, 0.704, 20.007], [2.051, 4.243, 19.838], [3.407, 9.466, 21.686], [4.555, 2.463, 18.022], [9.766, 7.695, 20.05], [4.573, 4.215, 19.983], [0.645, 4.288, 16.268], [5.937, 9.464, 21.873], [4.826, 4.212, 22.166], [0.614, 4.253, 18.346], [9.791, 4.24, 19.983], [5.939, 2.461, 21.879], [9.703, 5.97, 17.986], [10.08, 7.713, 22.155], [3.111, 9.46, 19.603], [8.712, 7.716, 23.624], [6.269, 0.71, 23.691], [7.414, 9.464, 23.258], [8.665, 5.964, 21.671], [5.801, 7.65, 18.258], [1.014, 4.213, 23.693], [8.71, 0.715, 23.634], [3.411, 2.459, 21.685], [2.051, 0.752, 19.661], [0.667, 0.789, 18.173], [1.996, 7.708, 19.975], [7.416, 2.461, 23.262], [10.076, 0.715, 22.159], [3.459, 4.208, 23.642], [5.761, 0.734, 18.325], [8.45, 2.415, 19.508], [5.939, 5.964, 21.872], [6.27, 4.216, 23.687], [1.017, 7.71, 23.687], [4.528, 7.781, 19.945], [8.71, 4.214, 23.627], [0.554, 7.663, 18.534], [3.411, 5.958, 21.686], [5.814, 4.253, 18.144], [0.693, 2.464, 21.877], [6.271, 7.714, 23.686], [7.272, 7.712, 19.766], [8.578, 7.279, 15.186], [6.283, 6.339, 14.86], [8.151, 9.388, 11.523], [6.933, 9.502, 18.07], [2.261, 1.21, 12.576], [5.925, 7.988, 16.236], [2.24, 2.818, 15.678], [7.317, 2.495, 15.498], [9.193, 5.282, 15.814], [2.933, 9.392, 16.028], [7.986, 9.21, 16.073], [7.28, 4.137, 19.604], [5.7, 2.121, 13.972], [4.984, 3.963, 12.564], [6.099, 10.931, 15.782], [6.133, 4.272, 16.115], [1.728, 6.058, 18.097]]}, "notes_on_the_results": {"known_limit": "Where our DFT code holds a lanthanide's 4f shell in the core, it uses pslibrary's PAW files with an added f projector. That projector was set by agreement with VASP, so a repeat in VASP isn't wholly independent. "}, "run_times": ["melt and quench of 2 cells with the learned potential PET-MAD, 64 runs (161 atoms): 2,015 to 6,331 s each on 4 vCPUs (AMD EPYC, Intel Xeon).", "r²SCAN relaxation in our DFT code, 127 runs (161 atoms): 126 to 974 s each on 16 vCPUs (AMD EPYC, Intel Xeon).", "HSE06 single point in our DFT code, 4 runs (161 atoms): 677 to 1,255 s each on 16 vCPUs (AMD EPYC, Intel Xeon)."]}